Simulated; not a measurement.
{"formula": "AgAlP2Se6", "space_group": "C2", "property": "effective masses", "method": {"name": "r²SCAN+rVV10 without spin–orbit coupling or phonons, as the bare bands' conductivity masses, averaged over each edge's carriers at 300 K", "program": "The DFT code and BoltzTraP2 26.3.1", "known_error": "In our tests against HSE06 with spin–orbit coupling, r²SCAN's mean masses were 8% off for the electrons of 12 semiconductors and 13% off for the holes of nine, which were mostly too light."}, "notes": ["The layers lie in the ab plane.", "A carrier's mass is the harmonic mean over directions.", "The distance to the next band is the least at one k-point, among the states within 0.1 eV of the edge.", "Coordinates of k are in the reciprocal axes of the conventional cell.", "The remaining notes are on the crystal's structure and ground state.", "r²SCAN+rVV10 puts Cu's and Ag's filled d levels too high, so such a compound's gap is typically 0.6 to 1.1 eV too narrow, and can close."], "values": {"electron_mass_mₑ": 0.27, "electron_masses_by_direction_mₑ": {"at 3° from the normal to the ab plane": 0.68, "across that direction": 0.21}, "electron_mass_within_layers_mₑ": 0.21, "electron_density_of_states_mass_mₑ": 0.29, "effective_density_of_conduction_states_at_300_K_per_cm3": 3.9e+18, "conduction_bottom_at": "Γ", "distance_to_the_next_conduction_band_eV": 0.7, "hole_mass_mₑ": 0.67, "hole_masses_by_direction_mₑ": {"along b": 0.41, "at 10° from [101]": 0.72, "at 3° from [10−1]": 1.6}, "hole_mass_within_layers_mₑ": 0.59, "hole_density_of_states_mass_mₑ": 0.73, "effective_density_of_valence_states_at_300_K_per_cm3": 1.6e+19, "valence_top_at": "zone-boundary point k = (0, 1, 0)", "distance_to_the_next_valence_band_eV": 0.42}, "structure": {"cell": {"a": 6.341, "b": 10.994, "c": 7.059, "beta": 106.72}, "sites": [["Ag", "2a", 0, 0, 0], ["Al", "2a", 0, 0.6662, 0], ["P", "4c", 0.0528, 0.3334, 0.1644], ["Se", "4c", 0.2189, 0.5093, 0.2535], ["Se", "4c", 0.225, 0.6756, 0.7502], ["Se", "4c", 0.2465, 0.8146, 0.2508]], "relaxed_in": "r²SCAN+rVV10", "starting_structure": "a calculated one from the Materials Project"}, "ground_state": {"method": "r²SCAN+rVV10", "program": "dft", "energy_above_hull_meV_per_atom": 0, "magnetic_order": "none"}, "run_times": {"this_property": ["r²SCAN+rVV10 single point with band energies, 5 runs (10 atoms, 45 k-points): from 17 s (bands at 72 k-points) to 31 s (bands at 320 k-points) on 16 vCPUs, summing to 2.0 min.", "BoltzTraP2, band interpolation and Boltzmann transport (10 atoms, 3 bands, 577 irreducible k-points): 7 s on 4 vCPUs (AMD EPYC).", "Together these used 33 vCPU-minutes."]}}